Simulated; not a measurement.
{"formula": "RbZnTiCl6", "space_group": "C2", "property": "a calculation that gave no result", "of": {"calculation": "magnetocrystalline anisotropy", "settings": {"functional": "r2SCAN", "self-consistent": false}}, "method": {"name": "magnetocrystalline anisotropy, for the crystal as relaxed in r²SCAN+U+rVV10 (U = 1.4 eV on Ti)", "program": "dft"}, "notes": ["The remaining notes are on the crystal's structure and ground state.", "The crystal's structure is within 0.1 Å of space group P312.", "In our tests on five chlorides and bromides, the gap in r²SCAN with a U was up to 1.5 eV too narrow.", "r²SCAN+U+rVV10 can choose the wrong magnetic order, or give one to a crystal that really has none.", "A U can give moments to a compound with one d electron that really has none, as it does the metal SrVO₃, and VO₂, whose ions really pair.", "With a U, an order of the d orbitals can distort a crystal far more than it really does."], "caution": "The crystal's structure or ground state is in some doubt; see the notes after the results.", "structure": {"cell": {"a": 6.366, "b": 10.992, "c": 7.207, "beta": 90.32}, "sites": [["Rb", "2a", 0, 0, 0], ["Zn", "2b", 0, 0.3294, 0.5], ["Ti", "2b", 0, 0.6665, 0.5], ["Cl", "4c", 0.1295, 0.4999, 0.6919], ["Cl", "4c", 0.1829, 0.8135, 0.6927], ["Cl", "4c", 0.1879, 0.186, 0.696]], "relaxed_in": "r²SCAN+U+rVV10 (U = 1.4 eV on Ti)", "starting_structure": "a calculated one from the Alexandria database"}, "ground_state": {"method": "r²SCAN+U+rVV10", "program": "dft", "energy_above_hull_meV_per_atom": 32, "magnetic_order": "antiferromagnetic", "kind_of_order_is_decided_in_this_method": false}, "notes_on_the_results": {"notes": ["The anisotropy is not settled, since second variation couldn't be solved, and self-consistent runs alone aren't made for an order of so low a symmetry. The finest k-mesh has 45 points, with a smearing of 0.05 eV.", "The remaining notes are on the crystal's structure and ground state.", "The crystal's relaxation began in space group P312 with 9 atoms in the primitive cell, and didn't keep that symmetry.", "The magnetic order is undecided, since the lowest states are too close to rank with confidence.", "The gap depends on the order: in r²SCAN+U+rVV10 and on the same k-points, another state, with a net moment of 1.0 μB per formula unit, has a gap that is 0.14 eV narrower."]}, "run_times": {"this_calculation": ["r²SCAN single point with force-theorem magnetic anisotropy, stopped by an error (18 atoms, 24 k-points, spin-polarised): 3.2 min on 16 vCPUs (Intel Xeon).", "r²SCAN single point, 2 runs (18 atoms, spin-polarised): 50 s (24 k-points) and 71 s (45 k-points) on 16 vCPUs (Intel Xeon).", "pymatgen, Ewald sums of magnetic dipoles: 1 s on 4 vCPUs (Intel Xeon).", "Together these used 83 vCPU-minutes."]}}